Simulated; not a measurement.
{"formula": "Na6SrI8", "space_group": "Fm-3m", "property": "electric field gradients and quadrupole couplings", "method": {"name": "r²SCAN+rVV10", "program": "dft", "known_error": "In our tests on 74 crystals, 83 quadrupole couplings of various elements lay typically 10% from the measured ones, and within 25% four times in five, though small ones can be far off."}, "notes": ["The gradients are for atoms at rest. Vzz is the tensor's principal value of largest size. A coupling is the size of eQVzz/h, for the isotope's tabulated quadrupole moment Q (Stone, IAEA, INDC(NDS)-0833, 2021). A site's number counts its element's sites in the structure's order.", "Spin–orbit coupling is left out, which can move the gradients at and beside I. In our tests it moved some heavy elements' by next to nothing, and Bi's in Bi₂Se₃ by over half.", "The remaining notes are on the crystal's structure and ground state.", "The gap of a halide in r²SCAN+rVV10 is typically 25 to 35% too narrow, by our tests.", "With spin–orbit coupling a gap in r²SCAN+rVV10 is usually too narrow, so it needn't be nearer the real one than the gap without."], "caution": "Some of these results are doubtful; see the notes after them.", "structure": {"cell": {"a": 12.84}, "sites": [["Na", "24d", 0, 0.25, 0.25], ["Sr", "4a", 0, 0, 0], ["I", "8c", 0.25, 0.25, 0.25], ["I", "24e", 0.2536, 0, 0]], "relaxed_in": "r²SCAN+rVV10", "starting_structure": "a calculated one from the Alexandria database"}, "values": {"sites": {"Na": {"Vzz_1e21_V_per_m2": -0.046, "asymmetry": 0.86, "isotope": "23Na", "quadrupole_coupling_size_MHz": 0.114, "highest_NQR_line_MHz": 0.064}, "Sr": {"Vzz_1e21_V_per_m2": 0.0}, "I1": {"Vzz_1e21_V_per_m2": 0.0}, "I2": {"Vzz_1e21_V_per_m2": -3.78, "asymmetry": 0.0, "Vzz_axis": "along ⟨100⟩ (towards a neighbouring Sr)", "isotope": "127I", "quadrupole_coupling_size_MHz": 62.9, "highest_NQR_line_MHz": 18.9}}}, "ground_state": {"method": "r²SCAN+rVV10", "program": "dft", "energy_above_hull_meV_per_atom": 7, "magnetic_order": "none"}, "notes_on_the_results": {"notes": ["By Löwdin's projections, I2's p orbital along the axis of Vzz holds 1.85 electrons, and the two across it 1.87 each on average. These counts move charge from anions to cations, so they compare only between sites with like neighbours, and to about 0.03 electron. In our tests an imbalance of under 0.2 electron followed the gradient poorly.", "Where the asymmetry is near 1, Vzz's sign and axis say little."]}, "run_times": {"this_property": ["r²SCAN+rVV10 single point with electric field gradients (15 atoms, 4×4×4 k-mesh): 21 s on 4 vCPUs (Intel Xeon).", "r²SCAN+rVV10 single point (15 atoms, 4×4×4 k-mesh): 24 s on 4 vCPUs (Intel Xeon).", "Together these used 3.0 vCPU-minutes."]}}